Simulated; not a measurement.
{"formula": "ZrNi", "space_group": "Cmcm", "property": "the elastic constants, and the bulk, shear and Young's moduli, in a hybrid", "method": {"name": "small strains in a hybrid, starting from the crystal as relaxed in r²SCAN0", "program": "dft", "run_in": "r²SCAN0", "in_general": "The crystal is strained slightly along each independent direction, in the hybrid that relaxed it and its own magnetic order. Each cell's atoms are relaxed on a coarse k-mesh, and r²SCAN's change of stress on a fine one corrects for that, except in a magnetic or correlated insulator, or where a strain nearly closes r²SCAN's gap. The moduli are Hill's means at 0 K. The DFT code relaxes the crystal and each strained cell's atoms, and gives the stresses. Our own scripts combine them and fit the constants.", "caveats": ["Those differ slightly, which adds to the error of any difference between the runs, and can by itself fail a check."]}, "caution": "Some of these results are doubtful; see the notes after them.", "values": {"bulk_modulus_in_GPa": null, "shear_modulus_in_GPa": null, "Young's_modulus_in_GPa": null}, "structure": {"cell": {"a": 3.197, "b": 10.074, "c": 4.053}, "sites": [["Zr", "4c", 0, 0.1364, 0.25], ["Ni", "4c", 0, 0.417, 0.25]], "relaxed_in": "r²SCAN0", "starting_structure": "a measured one from the Crystallography Open Database"}, "notes_on_the_results": {"notes": ["There are no reliable elastic constants in r²SCAN0. The stiffness against some strain depends too strongly on the k-mesh. With 576 k-points on the coarse mesh in place of 384, the bulk and shear moduli are 154 and 38.5 GPa.", "A linear fit to the stresses all the same gives, in GPa, C₁₁ = 241, C₁₂ = 87.2, C₁₃ = 126, C₂₂ = 232, C₂₃ = 131, C₃₃ = 234, C₄₄ = 115, C₅₅ = 72.6, C₆₆ = −1.7 (atoms relaxed under strains of about 2%, x along a and y in the plane of a and b). By those the crystal would be mechanically unstable. These numbers may be far off, and don't count as results."]}, "run_times": {"this_calculation": ["r²SCAN relaxation in a fixed cell for the elastic constants, 7 runs (4 atoms, 9,522 k-points): from 56 s to 3.8 min (both of those: 5 steps) on 16 vCPUs, summing to 19 min.", "r²SCAN0 relaxation in a fixed cell for the elastic constants, 6 runs (4 atoms, 384 k-points): from 4.1 min to 9.9 min (both of those: 5 steps) on 16 vCPUs, summing to 38 min.", "r²SCAN single point for the elastic constants, 12 runs (4 atoms): from 7 s (384 k-points) to 16 s (576 k-points) on 4 vCPUs, summing to 2.2 min.", "r²SCAN single point for the elastic constants, 6 runs (4 atoms, 9,522 k-points): 29 to 42 s each on 16 vCPUs, summing to 3.8 min.", "r²SCAN0 single point for the elastic constants, 6 runs (4 atoms, 576 k-points): 1.9 to 3.6 min each on 16 vCPUs, summing to 17 min.", "Together these used 21 vCPU-hours."]}}